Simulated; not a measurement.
{"material": "amorphous C₆₉Si₁₆N₁₅ at 3.260 g/cm³", "family": "covalent amorphous films", "design": {"base": "C", "second": "Si", "second_percent": 16, "third": "N", "third_percent": 15, "fourth": null, "fourth_percent": 0, "packing": 102}, "nominal_atomic_percent": {"C": 69.0, "N": 15.0, "Si": 16.0}, "method": "One cell of this glass, which learned potentials quenched from the melt and DFT then relaxed. One cell's values scatter about the glass's. Springs hindered gas molecules from forming while it was hot, and where there is Si they also hinder any O from bonding to C or H. The density is an input. So fast a quench leaves far more dangling bonds than a real film has, and the composition may really crystallise or unmix. VASP then calculated the cells in r²SCAN+rVV10 at one k-point, without spin. A cell counts as relaxed if no force is over 0.15 eV/Å. A learned potential proposes how the ions follow a strain or a field, and directions in which it slides are pinned. That can leave one cell's modulus a fifth too high. The moduli are Voigt's averages, an upper bound. Neighbours are counted within 0.4 Å of the sum of their covalent radii but not across four-membered rings, and their means are over the atoms other than hydrogen. The mean bond length averages each kind of bond's median, and leaves out bonds to hydrogen. The formation energy is from the elements' crystals and molecules, whose runs had their own cutoff and k-meshes, with no correction. The electrons' responses are plain r²SCAN's. The spectrum is of independent electrons on a finer mesh, with the empty bands raised by HSE06's shift. The index is at 633 nm, from ε∞ in a finite field, with that spectrum's dispersion. A defect's absorption can pull a cell's index below √ε∞.", "check_against_measurements": {"summary": "Against measurements on deposited films, at their measured densities, this method's mean error, and its root-mean-square error in a change, were: Young's modulus 15% high and 31% (9 cases, and 4 with no value); index 31% high and 76% (10 cases, and 7 with no value); dielectric constant κ 4% low and 23% (13 cases, and 1 with no value). Over amorphous materials of all sorts, they were 1% high and 2% for 50 bond lengths, and 1% high and 13% for 53 coordination numbers. The index did no better than predicting no change. No formation energy or thermal conductivity was compared.", "properties": {"Young's modulus": {"bar": "missed, with an error in a change of 31%, against a bar of 22% and 143% for predicting no change", "least_change_taken_as_resolved": "37%"}, "dielectric constant κ": {"bar": "missed, with an error in a change of 23%, against a bar of 15% and 40% for predicting no change", "least_change_taken_as_resolved": "27%"}, "mean bond length": {"bar": "missed, with an error in a change of 2.7% among films, against a bar of 2% and 22% for predicting no change", "least_change_taken_as_resolved": "4%"}, "mean coordination number": {"bar": "missed, with an error in a change of 13% (15% among films), against a bar of 10% and 69% for predicting no change", "least_change_taken_as_resolved": "17%"}}, "failed": {"refractive index": "an error in a change of 76%, against a bar of 3.5% and 18% for predicting no change"}}, "caution": "Some of these results are doubtful; see the notes after them.", "doubts": ["Its gap in r²SCAN is under 0.25 eV on the spectrum's finer mesh, and defect levels often inflate such a cell's ε∞, which here is 9.7."], "atoms_in_the_cell": {"C": 67, "N": 14, "Si": 16}, "density_g_per_cm3": 3.26, "youngs_modulus_gpa": 499.202, "mean_coordination": 3.753, "mean_bond_length_angstrom": 1.623, "formation_energy_ev_per_atom": 0.29, "pressure_gpa": 15.097, "bulk_modulus_gpa": 305.853, "shear_modulus_gpa": 203.263, "electronic_dielectric_constant": 9.687, "hse06_gap_between_levels_at_gamma_ev": 0.597, "failures": [], "structure_from_the_learned_potential": {"cubic_cell_side_angstrom": 9.04, "positions_angstrom": {"C": [[5.366, 2.596, 5.486], [6.376, 7.659, 1.33], [3.693, 5.199, 8.038], [3.248, 3.63, 5.066], [6.696, 4.875, 5.714], [1.84, 0.573, 4.551], [5.055, 4.286, 3.586], [3.052, 3.976, 8.931], [1.449, 5.217, 4.641], [7.352, 5.009, 8.913], [0.781, 2.93, 4.7], [2.649, 6.169, 7.519], [5.068, 1.753, 1.98], [7.303, 1.602, 4.236], [8.209, 5.342, 5.843], [8.595, 0.796, 3.939], [8.919, 4.447, 6.834], [8.698, 3.685, 3.939], [6.475, 1.388, 5.546], [7.049, 8.535, 2.298], [0.57, 3.057, 6.242], [4.469, 2.696, 6.71], [1.995, 3.84, 4.296], [4.928, 7.996, 1.173], [4.453, 3.06, 4.319], [4.343, 3.149, 0.055], [0.798, 1.461, 4.367], [6.363, 0.696, 8.567], [3.105, 2.912, 6.339], [4.888, 5.781, 8.958], [4.555, 5.529, 4.356], [8.322, 8.301, 4.346], [2.429, 5.899, 5.886], [7.552, 5.409, 1.19], [6.809, 7.881, 3.723], [5.058, 5.54, 1.461], [3.726, 5.067, 5.546], [7.457, 1.707, 8.95], [4.897, 3.111, 1.406], [5.019, 4.25, 2.118], [8.612, 2.143, 6.904], [0.134, 3.805, 2.42], [7.168, 2.249, 6.584], [0.778, 2.477, 0.08], [1.889, 2.982, 6.946], [7.468, 3.026, 4.343], [5.828, 5.121, 6.911], [6.71, 3.399, 5.544], [6.051, 5.382, 4.358], [1.41, 6.132, 8.377], [6.876, 6.302, 3.389], [7.703, 2.184, 1.268], [0.733, 4.801, 8.071], [8.744, 1.95, 8.229], [1.708, 3.476, 8.307], [8.795, 5.298, 1.974], [8.432, 6.04, 3.338], [6.393, 2.081, 7.92], [8.404, 4.454, 8.18], [6.48, 6.181, 1.842], [5.027, 2.677, 7.996], [6.119, 5.257, 8.265], [4.464, 4.989, 6.791], [8.874, 2.852, 1.316], [0.117, 7.382, 3.448], [4.684, 7.348, 8.861], [8.917, 5.129, 4.489]], "N": [[3.109, 0.404, 4.104], [4.164, 8.737, 6.386], [3.907, 6.627, 3.734], [1.639, 8.699, 7.484], [0.76, 8.911, 0.921], [2.27, 6.975, 2.006], [5.628, 8.378, 4.342], [8.708, 8.241, 5.698], [3.292, 0.579, 8.951], [8.199, 7.455, 8.226], [2.355, 7.276, 5.318], [6.384, 7.456, 6.71], [2.385, 1.948, 2.197], [2.557, 4.484, 1.188]], "Si": [[5.806, 8.819, 5.994], [1.311, 8.517, 5.897], [1.951, 3.536, 2.461], [4.812, 0.635, 0.614], [8.851, 8.73, 2.281], [1.866, 6.766, 3.684], [1.927, 1.133, 0.73], [6.702, 1.315, 2.511], [3.958, 8.064, 4.791], [6.547, 7.889, 8.454], [7.977, 7.043, 6.603], [1.473, 5.804, 1.107], [0.689, 7.866, 8.588], [3.356, 8.176, 7.801], [3.771, 1.685, 3.181], [3.949, 6.839, 2.059]]}}, "structure_relaxed_by_dft": {"cubic_cell_side_angstrom": 9.04, "positions_angstrom": {"C": [[5.383, 2.655, 5.489], [6.376, 7.676, 1.318], [3.694, 5.139, 8.045], [3.227, 3.628, 5.028], [6.727, 4.881, 5.714], [1.794, 0.532, 4.537], [5.092, 4.302, 3.598], [3.046, 3.967, 8.947], [1.431, 5.204, 4.618], [7.377, 5.009, 8.896], [0.775, 2.916, 4.676], [2.673, 6.121, 7.499], [5.061, 1.734, 1.993], [7.289, 1.607, 4.272], [8.216, 5.339, 5.83], [8.551, 0.777, 3.954], [8.939, 4.443, 6.803], [8.695, 3.693, 3.902], [6.419, 1.424, 5.574], [7.044, 8.53, 2.308], [0.553, 3.069, 6.238], [4.509, 3.056, 6.746], [1.973, 3.831, 4.279], [4.926, 7.987, 1.177], [4.467, 3.074, 4.317], [4.343, 3.147, 0.097], [0.773, 1.451, 4.377], [6.341, 0.708, 8.536], [3.079, 2.922, 6.322], [4.882, 5.751, 8.951], [4.573, 5.529, 4.368], [8.287, 8.303, 4.359], [2.471, 5.896, 5.91], [7.575, 5.445, 1.175], [6.818, 7.891, 3.726], [5.075, 5.538, 1.449], [3.717, 5.037, 5.529], [7.454, 1.681, 8.943], [4.891, 3.103, 1.451], [5.055, 4.25, 2.132], [8.609, 2.126, 6.902], [0.125, 3.807, 2.398], [7.16, 2.264, 6.593], [0.774, 2.477, 0.081], [1.889, 2.982, 6.938], [7.518, 2.991, 4.384], [5.867, 5.101, 6.917], [6.737, 3.416, 5.557], [6.063, 5.377, 4.359], [1.43, 6.135, 8.357], [6.878, 6.312, 3.381], [7.702, 2.167, 1.26], [0.785, 4.793, 8.058], [8.75, 1.91, 8.22], [1.703, 3.467, 8.32], [8.808, 5.312, 1.975], [8.436, 6.053, 3.329], [6.38, 2.111, 7.936], [8.438, 4.498, 8.166], [6.481, 6.19, 1.834], [5.053, 2.746, 8.059], [6.12, 5.225, 8.245], [4.468, 4.689, 6.785], [8.861, 2.851, 1.306], [0.111, 7.401, 3.464], [4.701, 7.312, 8.835], [8.915, 5.136, 4.47]], "N": [[3.096, 0.412, 4.108], [4.165, 8.764, 6.39], [3.922, 6.621, 3.754], [1.65, 8.686, 7.477], [0.763, 8.898, 0.919], [2.263, 6.994, 2.037], [5.617, 8.417, 4.33], [8.671, 8.256, 5.723], [3.287, 0.565, 8.959], [8.171, 7.464, 8.232], [2.359, 7.263, 5.337], [6.357, 7.433, 6.678], [2.387, 1.941, 2.197], [2.56, 4.503, 1.2]], "Si": [[5.802, 8.824, 5.992], [1.288, 8.497, 5.885], [1.947, 3.533, 2.453], [4.81, 0.622, 0.62], [8.849, 8.733, 2.279], [1.859, 6.769, 3.707], [1.923, 1.129, 0.737], [6.693, 1.301, 2.5], [3.946, 8.088, 4.794], [6.508, 7.902, 8.428], [7.964, 7.033, 6.602], [1.485, 5.83, 1.105], [0.671, 7.87, 8.566], [3.365, 8.188, 7.801], [3.779, 1.683, 3.199], [3.953, 6.845, 2.077]]}}, "notes_on_the_results": {"known_limit": "A later test found that the cells of amorphous C₆₉Si₁₆N₁₅ at 3.260 g/cm³ (a packing of 102) have partly unmixed. On average, C is 90% of the atoms in a cell's richer half and 43% in the other, where a random mix would give about 77% and 61%. The means over the cells may therefore depend on their size, and needn't be a uniform film's. "}, "run_times": ["melt and quenches on learned NEPs in LAMMPS, and an anneal on PET-MAD-S 1.6, 6 runs (97 to 103 atoms): 6,435 to 7,339 s each on 4 vCPUs (AMD EPYC).", "r²SCAN+rVV10 relaxation in VASP, 4 runs (97 to 103 atoms): 288 to 493 s each on 16 vCPUs (AMD EPYC, Intel Xeon).", "r²SCAN response to a field in VASP (97 atoms): 1,256 s on 16 vCPUs (AMD EPYC).", "r²SCAN+rVV10 force constants in VASP (97 atoms): 952 s on 16 vCPUs (AMD EPYC).", "r²SCAN+rVV10 elastic constants in VASP, 4 runs (97 to 103 atoms): 409 to 2,700 s each on 16 vCPUs (AMD EPYC).", "HSE06 levels in VASP, 2 runs (97 to 103 atoms): 87 to 103 s each on 16 vCPUs (AMD EPYC).", "r²SCAN optical spectrum in VASP, 2 runs (97 to 103 atoms): 253 to 479 s each on 16 vCPUs (AMD EPYC).", "r²SCAN response to a field in VASP, with no result: 48 s on 16 vCPUs (AMD EPYC)."]}